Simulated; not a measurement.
{"step": "Ti(CH2)* → Ti* + CH2*", "face": "TiN(100)", "about": "Part of a network of reactions for the thermal atomic layer deposition of TiN on itself. The slab was cut from the crystal at rev-vdW-DF2's lattice (a = 4.230 Å), and is 6.4 Å thick, with its lowest 50% of atoms held and N and Ti outermost. In rev-vdW-DF2 it had the lowest surface energy of 6 endings with the film's own formula, of 6 low-index faces that aren't polar, each in its smallest cell. In rev-vdW-DF2's tests of this slab with Cl, CO and an adatom, a finer k-mesh than the energies' moved an energy of adsorption by up to 0.03 eV (1.4%), a wider cell (where the site was the same) by 0.010 eV (0.5%), and more held layers by 0.12 eV (6.2%), where the percentages are of those energies' mean size. Its low work function can bring the program's warning of density in the vacuum, but 7.5 Å more vacuum moved the energies of NH₃, NH₂ and Br by under 0.001 eV (0.1% of their binding). Vibrations are taken on a rigid slab, so by the reduced mass the stretch of a bond to one of its N, other than H's, can be a quarter or more too low.", "method": "Plane-wave PAW DFT in our DFT code. rev-vdW-DF2 made the structures and vibrations, from starts that learned potentials proposed, and r²SCAN+rVV10, optB88-vdW and RPBE are single points on those structures. optB88-vdW is close kin to rev-vdW-DF2, so their agreement shows little, and RPBE has no dispersion, so it binds large fragments too weakly. A star marks what is adsorbed. Each fragment is alone in its cell on a clean face, where a film that grows is crowded and rough. Energies are electronic, with no zero-point energy unless they say so. The slab is Ti48N48, with its lowest 48 atoms held, in a cell of 1.07 nm² by 22.5 Å, with a dipole correction. Its k-mesh is 2×2 shifted for structures and 3×3 for energies, which are extrapolated from a Gaussian smearing of 0.2 eV. Each energy had a search for lower electronic states. rev-vdW-DF2's also tested for a magnet, and the other methods have spin only where it found one. Wavenumbers are with the slab held still, so by the reduced mass the stretch of a bond to one of its atoms is too low, by up to about half where that atom is much the lighter. Reactants and products are each at their lowest found, and apart, from runs that aren't among those timed here. Atoms count as bonded within 1.22 times the sum of their covalent radii plus 0.1 Å, and hollows of different stacking aren't told apart.", "search": "The learned potential PET-MAD began 18 scans and 40 guesses with the bonds half made, and refined the lowest, which it also tried at 24 other places. Another learned potential climbed from 32 copies of the lowest tops. DFT tried 3 of the lowest paths, and a lower one may exist. Moves between sites and conformers are taken to be faster than the step. One calculator jumped between all these structures, which is the likely cause of any warning on its trajectory's energy.", "known_errors": ["Against 15 barriers of small molecules on Ru, Rh, Ir and NiAl, derived from measurements (three are those of functionals that match molecular beams, one of them RPBE), the mean absolute error was 0.41 eV (46% of the mean size) in rev-vdW-DF2, 0.50 (55%) in r²SCAN+rVV10, 0.35 (39%) in optB88-vdW and 0.16 (18%) in RPBE. On average rev-vdW-DF2 put the 7 from the gas 0.56 eV (77%) too low, the 5 splittings on the surface 0.29 eV (31%) too low and the 3 recombinations 0.28 eV (22%) too high. In rev-vdW-DF2, 29 differences between them of over 0.2 eV (0.87 on average) were 58% off, and 86% had the right sign. So rev-vdW-DF2 missed our pass mark (0.2 eV and 25%, with differences under 50% off and 85% right in sign). RPBE met it. Trends between faces are barely tested. No measured case had a halogen, a precursor or a large ligand, or was on Mo or a silicide.", "In all 26 whole reactions that were checked against tabulated enthalpies (of metal halides, carbonyls and RuO₄), all four methods put the way from the gaseous precursor to the film too far uphill, by a mean 1.6 to 1.9 eV a molecule (47% to 57% of the mean size). Their spread doesn't show this error, and how it's shared among the steps is unknown.", "A random 162 steps were searched again on PET-MAD alone, about three times as hard and from another seed. In rev-vdW-DF2 its top was over 0.1 eV lower (about 14% of a typical barrier) in 24, and that much higher in 11. Only 10 of the lower ones were converged saddles that lead to the products, and those were at most 0.5 eV lower.", "As a test of the program alone, VASP made r²SCAN+rVV10 single points on the same structures for 1099 steps of smaller fragments without spin. Its barriers differed from our DFT code's by a mean 0.004 eV (0.6% of their mean size), and by at most 0.03."], "outcome": "The top is a saddle that was converged on DFT's forces, with a negative curvature along its mode. DFT relaxations from its two sides gave the structures before and after it. Those could stop at 0.05 eV/Å, so either may be a shelf and no true minimum.", "top_above_the_reactants_eV": {"rev-vdW-DF2": 1.81, "r²SCAN+rVV10": 2.06, "optB88-vdW": 1.88, "RPBE": 2.05, "range": "0.25 eV, 13% of their mean size (0.25 eV without RPBE)"}, "reaction_energy_eV": {"rev-vdW-DF2": 1.59, "r²SCAN+rVV10": 1.87, "optB88-vdW": 1.68, "RPBE": 1.86, "range": "0.28 eV, 16% of their mean size (0.28 eV without RPBE)", "signs": "agree"}, "rates": {"about": "By transition-state theory, at kT/h over the highest in free energy of the top and the two sides, with no tunnelling, diffusion or count of equivalent paths. Where two fragments meet, a constant is per site, and is to be multiplied by both coverages. The adsorbate's atoms vibrate harmonically on a rigid slab, with imaginary modes and those under 50 cm⁻¹ raised to that, which understates the entropy of what is loosely bound.", "°C": [200, 300, 400], "forward": {"rev-vdW-DF2_zero_point_change_to_the_top_eV": 0.08, "rev-vdW-DF2_prefactor_over_the_top_at_300_°C_per_s": "5.0e+11", "log10_rate_constant_per_s": {"rev-vdW-DF2": [-8.3, -4.8, -2.5], "r²SCAN+rVV10": [-10.9, -7.1, -4.3], "optB88-vdW": [-9.1, -5.5, -3.0], "RPBE": [-10.8, -6.9, -4.2], "range": [2.6, 2.3, 1.8], "range_without_RPBE": [2.6, 2.3, 1.8]}}, "backward": {"rev-vdW-DF2_zero_point_change_to_the_top_eV": -0.01, "rev-vdW-DF2_prefactor_over_the_top_at_300_°C_per_s": "2.0e+12", "log10_rate_constant_per_s": {"rev-vdW-DF2": [10.2, 10.6, 10.8], "r²SCAN+rVV10": [10.4, 10.8, 11.0], "optB88-vdW": [10.3, 10.7, 10.9], "RPBE": [10.5, 10.8, 11.0], "range": [0.3, 0.2, 0.2], "range_without_RPBE": [0.2, 0.2, 0.2]}}}, "in_rev-vdW-DF2": {"apart": {"Ti(CH2)*": "Ti to 1 N and 4 Ti; C to 1 Ti", "Ti*": "Ti to 2 N and 2 Ti", "CH2*": "C to 1 N and 1 Ti"}, "along_the_path": {"before": {"eV_against_the_top_on_the_structures_mesh": -0.41, "parting_Ti1–C2_Å": 2.22, "bonded": "Ti to 1 N and 4 Ti; C to 1 N and 2 Ti"}, "top": {"eV_against_the_top_on_the_structures_mesh": 0.0, "parting_Ti1–C2_Å": 3.3, "bonded": "Ti to 2 N and 3 Ti; C to 1 N and 2 Ti"}, "after": {"eV_against_the_top_on_the_structures_mesh": -0.15, "parting_Ti1–C2_Å": 3.98, "bonded": "Ti to 2 N and 2 Ti; C to 1 N and 1 Ti"}}, "at_the_top": {"bonds_to_the_slab_Å": {"Ti1–N(s)": [1.89, 2.6], "Ti1–Ti(s)": [2.52, 2.56, 3.32], "C2–N(s)": [1.46], "C2–Ti(s)": [2.2, 2.64]}, "own_bonds_Å": {"C2–H3": 1.14, "C2–H4": 1.11}, "bader_charge_e": 0.43, "bader_charges_e": {"Ti1": 0.64, "C2": -0.09, "H3": -0.11, "H4": -0.01}, "work_function_eV": {"clean": 3.17, "with_it": 3.09}, "d_band_centre_of_the_bonded_atoms_when_clean_eV": 0.79, "largest_move_of_a_slab_atom_Å": 0.17, "wavenumbers_cm-1": "58i 173 176 321 357 489 655 902 1076 1430 2542 2883", "structure_Å": "Ti1 0.00 0.00 1.69; C2 2.86 -1.63 1.43; H3 1.89 -2.01 1.88; H4 3.64 -1.80 2.19; Ti(s) -1.49 -1.02 -0.12; Ti(s) 0.33 1.71 -0.13; Ti(s) 2.84 0.01 -0.04; N(s) -1.72 1.11 0.08; N(s) 0.67 -0.50 -0.01; Ti(s) 1.04 -2.71 -0.14; N(s) 3.17 -2.17 0.11"}}, "run_times": ["a search for a fragment's poses with the learned potential PET-MAD (100 atoms): 276 s on 16 vCPUs (Intel Xeon).", "a search for a step's saddles with the learned potential PET-MAD (100 atoms): 658 s on 16 vCPUs (AMD EPYC).", "rev-vdW-DF2 search for a saddle and its ends in our DFT code, with the learned potential PET-MAD choosing the steps, 2 runs (100 atoms): 386 to 863 s each on 16 vCPUs (AMD EPYC).", "rev-vdW-DF2 relaxation of a slab in our DFT code (96 atoms): 72 s on 16 vCPUs (Intel Xeon).", "rev-vdW-DF2 single point on a slab in our DFT code, with a search for lower electronic states, 3 runs (96 to 100 atoms): 50 to 317 s each on 16 vCPUs (AMD EPYC, Intel Xeon).", "r²SCAN+rVV10 single point on a slab in our DFT code, with a search for lower electronic states, 2 runs (96 to 100 atoms): 131 to 137 s each on 16 vCPUs (AMD EPYC).", "optB88-vdW single point on a slab in our DFT code, with a search for lower electronic states, 2 runs (96 to 100 atoms): 78 to 105 s each on 16 vCPUs (Intel Xeon).", "RPBE single point on a slab in our DFT code, with a search for lower electronic states, 2 runs (96 to 100 atoms): 47 to 76 s each on 16 vCPUs (AMD EPYC, Intel Xeon).", "searches for saddles and their ends with a learned potential, and not DFT (100 atoms): 31 s on one shared H100.", "rev-vdW-DF2 force constants of an adsorbate by finite differences in our DFT code (100 atoms): 560 s on 16 vCPUs (AMD EPYC)."]}